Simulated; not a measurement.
{"formula": "Pb2Rh2O7", "space_group": "Fd-3m", "property": "orbital make-up of the electronic states", "method": {"name": "r²SCAN, with Löwdin's projections of the states", "program": "our DFT code", "known_error": "In our tests on 61 crystals, our DFT code and VASP agreed within 0.05 eV on a centre and 1 point on a share nine times in ten, but another choice of orbitals often changes a share by 10 to 60% of itself, and typically moves a centre by 0.1 eV, or by 0.3 for an early metal's d and 0.7 for a metal's p."}, "notes": ["Our DFT code projects the states on free atoms' orbitals, made orthogonal by Löwdin's method, and our own script averages over energy, so counts and shares are approximate.", "A shell's centre is the mean energy of the middle 80% of its filled states, over all its element's atoms, and its marks are the means around their 10% and 90% points. Its count includes its share of the bonds, so a formally empty shell has one too.", "What a shell has below the lowest energy that is counted, as in the 2s bands of N, O and F, is left out, so its count can be short.", "Energies are from the valence-band top, and states are counted down to −12 eV, or −17 for Pb 6s. A shell may have gaps between its marks, so its centre is a mean and needn't be a level. Weight in a distant band can pull a mark far out, and the centre too.", "The shares of the highest filled and the lowest empty state are means over any states that are degenerate with them. Those within 0.3 eV can differ, since a flatter band nearby can outweigh that state.", "The rest of the states lies in shells that aren't named, such as most elements' outer s, or in no orbital, as between the atoms. Most metals' empty p shells aren't projected on, so their neighbours' counts and shares take in part of that weight.", "These states are calculated without spin–orbit coupling, which would split Pb 6p."], "caution": "The crystal's structure or ground state is in some doubt; see the notes after the results.", "structure": {"origin_choice": 2, "cell": {"a": 10.164}, "sites": [["Pb", "16c", 0, 0, 0], ["Rh", "16d", 0.5, 0.5, 0.5], ["O", "8a", 0.125, 0.125, 0.125], ["O", "48f", 0.4169, 0.125, 0.125]], "relaxed_in": "r²SCAN", "starting_structure": "a calculated one from the Alexandria database"}, "values": {"filled_shells": {"Pb 6s": {"electrons_per_atom": 1.3, "centre_eV": -6.77, "lower_mark_eV": -8.6, "upper_mark_eV": -1.0}, "Pb 6p": {"electrons_per_atom": 0.9, "centre_eV": -4.29, "lower_mark_eV": -6.5, "upper_mark_eV": -0.6}, "Rh 4d": {"electrons_per_atom": 7.0, "centre_eV": -2.67, "lower_mark_eV": -6.4, "upper_mark_eV": -0.3}, "O 2p": {"electrons_per_atom": 4.8, "centre_eV": -3.81, "lower_mark_eV": -6.7, "upper_mark_eV": -1.2}}, "shares_within_0.3_eV_of_the_valence_band_top_percent": {"Rh 4d": 59, "O 2p": 34, "Pb 6p": 5, "Pb 6s": 1, "the rest": 1}, "shares_within_0.3_eV_of_the_conduction_band_bottom_percent": {"O 2p": 50, "Rh 4d": 28, "Pb 6s": 16, "Pb 6p": 1, "the rest": 6}, "shares_of_the_highest_filled_state_percent": {"Rh 4d": 65, "O 2p": 26, "Pb 6p": 9, "the rest": 1}, "shares_of_the_lowest_empty_state_percent": {"O 2p": 40, "Rh 4d": 38, "Pb 6s": 10, "the rest": 12}}, "ground_state": {"method": "r²SCAN", "program": "our DFT code", "energy_above_hull_meV_per_atom": 0, "magnetic_order": "none"}, "notes_on_the_results": {"notes": ["The remaining notes are on the crystal's structure and ground state.", "In our tests on compounds of Rh, Ir, Pd, Pt or Au with oxygen or a halogen, so narrow a gap in r²SCAN was typically 45 to 65% narrower than HSE06's, which may itself be too wide."]}, "run_times": {"this_property": ["Our DFT code, r²SCAN single point with density of states (22 atoms, 5×5×5 k-mesh, 10×10×10 k-mesh for the density of states): 30 s on 16 vCPUs (Intel Xeon)."]}}